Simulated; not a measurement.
{"formula": "NaAcO2", "space_group": "I4_1/amd", "property": "relaxed structure and formation energy", "method": {"name": "r²SCAN", "program": "dft", "known_error": "On oxides and halides in our tests, it missed measured formation enthalpies by 0.07 eV per atom and volumes by 1% on average."}, "notes": ["A learned potential took the relaxation's first steps, and DFT finished it. No distortion of lower symmetry was looked for, except any that an order of spins or orbitals brings, so the crystal may be unstable against one.", "The values with spin–orbit coupling rest on a further run, with no atom moved. All the others leave it out.", "The hull is built from a list of measured and predicted phases of these elements, in the same method. Most of those were relaxed by a learned potential and then loosely by DFT, which in a few left the potential's cell as it was.", "The formation energy is relative to bcc Na, fcc Ac and O₂ molecules.", "Actinium has no stable isotope, so this crystal is radioactive.", "The gap in r²SCAN is typically 20 to 30% too narrow, by our tests.", "With spin–orbit coupling a gap in r²SCAN is usually too narrow, so it needn't be nearer the real one than the gap without."], "structure": {"origin_choice": 2, "cell": {"a": 4.925, "c": 12.052}, "sites": [["Na", "4a", 0, 0.75, 0.125], ["Ac", "4b", 0, 0.25, 0.375], ["O", "8e", 0, 0.25, 0.1614]], "relaxed_in": "r²SCAN", "before_relaxation": {"source": "a calculated one from the Alexandria database", "space_group": "I4_1/amd", "origin_choice": 2, "cell": {"a": 4.94, "c": 12.156}, "sites": [["Na", "4a", 0, 0.75, 0.125], ["Ac", "4b", 0, 0.25, 0.375], ["O", "8e", 0, 0.25, 0.1627]]}}, "values": {"formation_energy_eV_per_atom": -2.798, "energy_above_hull_meV_per_atom": 0, "cohesive_energy_eV_per_atom": 5.37, "band_gap_eV": 2.71, "gap_is_direct": true, "least_direct_gap_eV": 2.71, "density_g_per_cm3": 6.41, "volume_Å3_per_atom": 18.27, "magnetic_order": "none", "formation_energy_with_spin_orbit_eV_per_atom": -2.797, "band_gap_with_spin_orbit_eV": 2.41, "least_direct_gap_with_spin_orbit_eV": 2.41, "dimensions_of_bonding": 3, "is_polar": false, "nearest_neighbours_Å": {"Ac–O": 2.5, "Na–O": 2.5}, "neighbours": {"Na": "4 O at 2.50 Å [NaO₄, with angles of 92 and 160°]", "Ac": "6 O (4 at 2.50 and 2 at 2.57 Å) [AcO₆ octahedron, angles 80 to 100°]", "O": "2 Na at 2.50 Å and 3 Ac (2 at 2.50 and 1 at 2.57 Å)"}, "shortest_distances_of_other_pairs_Å": {"Na–Ac": 3.48, "Na–Na": 3.89, "Ac–Ac": 3.89}, "lowest_mixture_of_other_formulas": [{"formula": "Ac2O3", "space_group": "P-3m1", "share_of_atoms": 0.625, "formation_energy_eV_per_atom": -3.6, "structure_is_from": "the Materials Project"}, {"formula": "Na2O", "space_group": "Fm-3m", "share_of_atoms": 0.375, "formation_energy_eV_per_atom": -1.356, "structure_is_from": "the Materials Project"}], "energy_above_that_mixture_meV_per_atom": -39}, "notes_on_the_results": {"notes": ["Through its 4 O, Na shares edges with 4 Ac, and corners with 4 Na (Na–O–Na 160°) and 4 Ac. Through its 6 O, Ac shares edges with 4 Na and 4 Ac, and corners with 4 Na and 4 Ac (Ac–O–Ac 160°).", "Learned potentials relaxed some other structures of this formula and put them higher, and DFT didn't calculate them, so one may still be lower. The nearest are in space groups C2/c and R-3m, and are estimated to lie about 35 and 75 meV per atom higher.", "The relaxed crystal is itself among the listed phases, one built by analogy with a form of NaLaO₂.", "No moments survive from a start with parallel spins.", "The band gap is direct, at Γ."]}, "run_times": {"relaxation_and_ground_state": ["The learned potential PET-MAD, first guess at the structure, which DFT may not use (8 atoms): 19 s on 4 vCPUs (Intel Xeon).", "r²SCAN single point, 3 runs (8 atoms): from 3 s (36 k-points) to 12 s (75 k-points, spin-polarised) on 4 vCPUs, summing to 23 s.", "r²SCAN relaxation (8 atoms, 75 k-points, 7 steps): 31 s on 4 vCPUs (Intel Xeon).", "r²SCAN single point with band energies, 4 runs (8 atoms, 75 k-points): from 5 s to 10 s (both of those: bands at 4 k-points) on 4 vCPUs (Intel Xeon), summing to 26 s.", "r²SCAN+SOC single point with band energies (8 atoms, 36 k-points, bands at 8 k-points): 21 s on 4 vCPUs (AMD EPYC).", "r²SCAN+SOC single point with band energies (8 atoms, 36 k-points, with a search for the band edges over many further k-points): 27 s on 16 vCPUs (Intel Xeon).", "Together these used 15 vCPU-minutes."]}}